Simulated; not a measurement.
{"formula": "CdGeAs2", "space_group": "I-42d", "property": "an insulator's quasiparticle gap, as photoemission measures it", "method": {"name": "a repeat of G₀W₀, starting from the crystal as relaxed in r²SCAN+rVV10", "program": "VASP 6.6.1", "settings": {"start": "r²SCAN"}, "as_run": ["G₀W₀ was repeated only on a coarser k-mesh and with the smaller bases, with no estimate of the repeat's own error. The corrections for finer meshes and for the largest basis are our DFT code's in both results, and are unchecked."], "by_quantity": ["band gap, least direct gap: G₀W₀ from r²SCAN"], "the_first_calculation_in_general": "One step of many-body perturbation theory corrects a starting functional's band edges for screened exchange and correlation. Excitons, phonons and spin–orbit coupling, which usually lower absorption edges, are left out. Started from r²SCAN it averaged 0.1 eV above 24 simple solids' measured gaps, and started from HSE06 0.3, scattering by 0.2. From r²SCAN, shallow filled d levels left gaps too narrow, by 1.4 eV in CuCl and 0.5 in ZnO, probably partly because our basis is incomplete. Our DFT code calculates the quasiparticle levels. Our own scripts extrapolate them in plane waves and k-points, interpolate the corrections onto the crystal's denser bands, and for heavy atoms may estimate spin–orbit coupling from its effect in r²SCAN."}, "notes": ["VASP repeated G₀W₀ from r²SCAN on the ground state's structure, with its own PAW files, on 4 k-points. VASP also repeated the runs that extrapolate the basis, up to a cutoff of 165 eV in the screening, on a coarse mesh. The corrections for finer meshes and higher cutoffs are our DFT code's."], "caution": "Some of these results are doubtful; see the notes after them.", "structure": {"cell": {"a": 5.956, "c": 11.243}, "sites": [["Cd", "4a", 0, 0, 0], ["Ge", "4b", 0, 0, 0.5], ["As", "8d", 0.2784, 0.25, 0.125]], "relaxed_in": "r²SCAN+rVV10", "starting_structure": "a calculated one from the Materials Project"}, "values": {"band_gap_by_G₀W₀_from_r²SCAN_in_eV": 0.43, "least_direct_gap_by_G₀W₀_from_r²SCAN_in_eV": 0.43, "excess_of_the_least_direct_gap_over_the_band_gap_by_G₀W₀_from_r²SCAN_in_eV": 0}, "notes_on_the_results": {"notes": ["Band gap by G₀W₀: 0.43 eV with VASP's runs in place of those of our DFT code, against 0.42 from our DFT code alone.", "G₀W₀ was repeated only on a coarser k-mesh and with the smaller bases, with no estimate of the repeat's own error. The corrections for finer meshes and for the largest basis are our DFT code's in both results, and are unchecked."]}, "run_times": {"this_calculation": ["VASP, G₀W₀@r²SCAN quasiparticle energies with their ground state, 3 runs (8 atoms, 4 k-points): from 3.4 min (576 bands, 105 eV screening cutoff) to 13 min (544 bands, 100 eV screening cutoff) on 16 vCPUs, summing to 25 min."]}}